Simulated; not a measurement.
{"formula": "Ni12Sn3Si", "space_group": "P4/mmm", "property": "electric field gradients and quadrupole couplings", "method": {"name": "r²SCAN", "program": "our DFT code", "known_error": "In our tests on 74 crystals, none a known magnet or with a U, 83 quadrupole couplings lay typically 10% from the measured ones, but small ones can be far off, and in four salts with nearly degenerate d orbitals Fe's Mössbauer splittings were mostly 1.6 to 3 times too large."}, "notes": ["The gradients are for atoms at rest. Vzz is the tensor's principal value of largest size. A coupling is the size of eQVzz/h, for the isotope's tabulated quadrupole moment Q (Stone, IAEA, INDC(NDS)-0833, 2021). A site's number counts its element's sites in the structure's order.", "Spin–orbit coupling is left out, which can move the gradients at and beside Sn. In our tests it moved some heavy elements' by next to nothing, and Bi's in Bi₂Se₃ by over half.", "The gradients are those of the magnetic state, whose order, uneven filling of the orbitals or slight distortion can give a site a gradient or an asymmetry that the structure's symmetry forbids. Where it makes a site's atoms differ, the largest is given. An NQR line leaves out the hyperfine field of that order, which would split it."], "caution": "Some of these results are doubtful; see the notes after them.", "structure": {"cell": {"a": 3.647, "c": 14.448}, "sites": [["Ni", "1a", 0, 0, 0], ["Ni", "1b", 0, 0, 0.5], ["Ni", "2g", 0, 0, 0.2587], ["Ni", "4i", 0, 0.5, 0.1292], ["Ni", "4i", 0, 0.5, 0.3896], ["Sn", "1c", 0.5, 0.5, 0], ["Sn", "2h", 0.5, 0.5, 0.258], ["Si", "1d", 0.5, 0.5, 0.5]], "relaxed_in": "r²SCAN", "starting_structure": "a calculated one from the Alexandria database"}, "values": {"sites": {"Ni1": {"Vzz_1e21_V_per_m2": -4.1, "asymmetry": 0.0, "Vzz_axis": "along c", "isotope": "61Ni", "quadrupole_coupling_size_MHz": 16.0, "highest_NQR_line_MHz": 8.02}, "Ni2": {"Vzz_1e21_V_per_m2": -4.67, "asymmetry": 0.0, "Vzz_axis": "along c", "isotope": "61Ni", "quadrupole_coupling_size_MHz": 18.3, "highest_NQR_line_MHz": 9.14}, "Ni3": {"Vzz_1e21_V_per_m2": -3.99, "asymmetry": 0.0, "Vzz_axis": "along c", "isotope": "61Ni", "quadrupole_coupling_size_MHz": 15.6, "highest_NQR_line_MHz": 7.82}, "Ni4": {"Vzz_1e21_V_per_m2": -4.12, "asymmetry": 0.03, "Vzz_axis": "at right angles to c", "isotope": "61Ni", "quadrupole_coupling_size_MHz": 16.1, "highest_NQR_line_MHz": 8.06}, "Ni5": {"Vzz_1e21_V_per_m2": -4.24, "asymmetry": 0.02, "Vzz_axis": "at right angles to c", "isotope": "61Ni", "quadrupole_coupling_size_MHz": 16.6, "highest_NQR_line_MHz": 8.31}, "Sn1": {"Vzz_1e21_V_per_m2": 0.16, "asymmetry": 0.0}, "Sn2": {"Vzz_1e21_V_per_m2": 1.88, "asymmetry": 0.0}, "Si": {"Vzz_1e21_V_per_m2": -0.53, "asymmetry": 0.0}}}, "ground_state": {"method": "r²SCAN", "program": "our DFT code", "energy_above_hull_meV_per_atom": 13, "magnetic_order": "ferromagnetic", "kind_of_order_is_decided_in_this_method": false}, "notes_on_the_results": {"notes": ["By Löwdin's projections, Ni2's d orbitals hold 8.85 electrons, and dxy + dx²−y² − (dxz + dyz)/2 − dz² is −0.05, with z along the axis of Vzz; Ni4's d orbitals hold 8.93 electrons, and dxy + dx²−y² − (dxz + dyz)/2 − dz² is −0.02, with z along the axis of Vzz; Ni5's d orbitals hold 8.90 electrons, and dxy + dx²−y² − (dxz + dyz)/2 − dz² is −0.02, with z along the axis of Vzz. These counts move charge from anions to cations, so they compare only between sites with like neighbours, and to about 0.03 electron. A positive imbalance makes Vzz more positive, but uneven p orbitals, which aren't counted, often outweigh it.", "The gradient at Ni1, Ni2, Ni3, Ni4 and Ni5 is less sure than the known error says. In our repeats of gradients over 0.3 × 10²¹ V/m² that passed our other checks, our DFT code's and VASP's sizes differed by over a quarter at 17 of 48 sites of Ni and 12 of 44 of Ir, against 4% of all others.", "At Sn1, Sn2 and Si, a coarser mesh of k-points may change the gradient by up to a quarter, or by 0.04 × 10²¹ V/m² where it is small.", "The remaining notes are on the crystal's structure and ground state.", "The magnetic order is undecided, since the lowest states are too close to rank with confidence. DFT often gives a metal weak moments that the real one lacks, so this one's may not be real."]}, "run_times": {"this_property": ["Our DFT code, r²SCAN single point with electric field gradients, 2 runs (16 atoms, spin-polarised): 66 s (484 k-points) and 99 s (972 k-points) on 16 vCPUs (AMD EPYC).", "Our DFT code, r²SCAN single point (16 atoms, 1,296 k-points, spin-polarised): 2.0 min on 16 vCPUs (AMD EPYC).", "Together these used 76 vCPU-minutes."]}}